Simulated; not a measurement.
{"formula": "Sn4GeTe5", "space_group": "I4", "property": "orbital make-up of the electronic states", "method": {"name": "r²SCAN+rVV10, with Löwdin's projections of the states", "program": "our DFT code", "known_error": "In our tests on 61 crystals, our DFT code and VASP agreed within 0.05 eV on a centre and 1 point on a share nine times in ten, but another choice of orbitals often changes a share by 10 to 60% of itself, and typically moves a centre by 0.1 eV, or by 0.3 for an early metal's d and 0.7 for a metal's p."}, "notes": ["Our DFT code projects the states on free atoms' orbitals, made orthogonal by Löwdin's method, and our own script averages over energy, so counts and shares are approximate.", "A shell's centre is the mean energy of the middle 80% of its filled states, over all its element's atoms, and its marks are the means around their 10% and 90% points. Its count includes its share of the bonds, so a formally empty shell has one too.", "Energies are from the valence-band top, and states are counted down to −17 eV. A shell may have gaps between its marks, so its centre is a mean and needn't be a level. Weight in a distant band can pull a mark far out, and the centre too.", "The shares of the highest filled and the lowest empty state are means over any states that are degenerate with them. Those within 0.3 eV can differ, since a flatter band nearby can outweigh that state.", "The rest of the states lies in shells that aren't named, such as most elements' outer s, or in no orbital, as between the atoms.", "These states are calculated without spin–orbit coupling, which would split Sn 5p and Te 5p, and could mix or swap the make-up of the band edges.", "The remaining notes are on the crystal's structure and ground state.", "The ground state's two gaps alone don't show whether spin–orbit coupling has inverted the bands.", "With spin–orbit coupling a gap in r²SCAN+rVV10 is usually too narrow, unless the bands are inverted, so it needn't be nearer the real one than the gap without."], "caution": "The crystal's structure or ground state is in some doubt; see the notes after the results.", "values": {"filled_shells": {"Sn 5s": {"electrons_per_atom": 1.9, "centre_eV": -6.46, "lower_mark_eV": -9.6, "upper_mark_eV": -1.2}, "Sn 5p": {"electrons_per_atom": 2.0, "centre_eV": null, "lower_mark_eV": null, "upper_mark_eV": -1.4}, "Ge 4s": {"electrons_per_atom": 1.9, "centre_eV": -7.7, "lower_mark_eV": -11.0, "upper_mark_eV": -1.8}, "Ge 4p": {"electrons_per_atom": 2.1, "centre_eV": null, "lower_mark_eV": null, "upper_mark_eV": -1.5}, "Te 5s": {"electrons_per_atom": 1.8, "centre_eV": -11.63, "lower_mark_eV": -12.6, "upper_mark_eV": -7.5}, "Te 5p": {"electrons_per_atom": 4.3, "centre_eV": -3.17, "lower_mark_eV": -6.7, "upper_mark_eV": -1.1}}, "shares_within_0.3_eV_of_the_valence_band_top_percent": {"Te 5p": 48, "Sn 5s": 23, "Sn 5p": 17, "Ge 4p": 5, "Te 5s": 3, "Ge 4s": 2, "the rest": 3}, "shares_within_0.3_eV_of_the_conduction_band_bottom_percent": {"Sn 5p": 60, "Ge 4p": 20, "Te 5s": 10, "Te 5p": 6, "Sn 5s": 1, "the rest": 4}, "shares_of_the_highest_filled_state_percent": {"Te 5p": 37, "Sn 5s": 22, "Sn 5p": 19, "Te 5s": 8, "Ge 4p": 6, "Ge 4s": 4, "the rest": 3}, "shares_of_the_lowest_empty_state_percent": {"Sn 5p": 61, "Te 5s": 16, "Ge 4p": 14, "Te 5p": 4, "Sn 5s": 1, "the rest": 4}}, "structure": {"cell": {"a": 9.896, "c": 6.312}, "sites": [["Sn", "8c", 0.0972, 0.3013, 0], ["Ge", "2a", 0, 0, 0.4776], ["Te", "2a", 0, 0, 0.0379], ["Te", "8c", 0.0982, 0.2906, 0.5213]], "relaxed_in": "r²SCAN+rVV10", "starting_structure": "a calculated one from the Alexandria database"}, "ground_state": {"method": "r²SCAN+rVV10", "program": "our DFT code", "energy_above_hull_meV_per_atom": 15, "magnetic_order": "none"}, "notes_on_the_results": {"notes": ["Part of Sn 5p lies far down, among the s bands, which pull its lower mark down to −11.0 eV, and can pull its centre too, which comes out at −4.03 eV, so neither is given as a value.", "Part of Ge 4p lies far down, among the s bands, which pull its lower mark down to −10.1 eV, and can pull its centre too, which comes out at −3.85 eV, so neither is given as a value.", "The remaining notes are on the crystal's structure and ground state.", "In r²SCAN+rVV10, a gap as narrow as this crystal's is often half the real one, or less."]}, "run_times": {"this_property": ["Our DFT code, r²SCAN+rVV10 single point with density of states (10 atoms, 6×6×6 k-mesh, 11×11×11 k-mesh for the density of states): 68 s on 16 vCPUs (AMD EPYC)."]}}